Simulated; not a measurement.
{"formula": "Ge4SeS3", "space_group": "P-1", "property": "a dopant's or impurity's charge states, levels and formation energy", "of": {"defect": "C on S's site", "site": ["S", "2i", 0.1939, 0.2135, 0.657]}, "series": ["Guests on S's site in Ge4SeS3 (P-1)", "C on S's site in different crystals"], "results": {"r²SCAN+rVV10": {"method": {"name": "r²SCAN+rVV10 supercell at one k-point, searched from several starting structures in PBEsol, corrected for its size, and set against HSE06's band edges, with the energies of the states that are stable or nearly so from a larger supercell of 144 atoms at four k-points", "program": "VASP 6.6.1 for the supercells and the alignment of the band edges, and our DFT code for the host's permittivities, gap in HSE06 and competing phases, with our own scripts for the search, the relaxations and the size correction", "known_error": "As it's run here, against 16 measured levels of s and p elements on a site (12 in Si or Ge), this method was 0.09 eV off on average, or 7% of the gap (34% at worst), where guessing mid-gap is 31% off. That passed our mark. It gave no value for 2 more. The tests of the method as it's run here weren't blind: the calculation, and our rules for which values count, were refined after results on those cases had been seen, though nothing was fitted to them. Formation energies were checked only for 8 interstitial 3d metals in Si, and were 0.43 eV (16%) from measured ones on average, and mostly too low.", "formation_energies": "They are VASP's, all raised by 0.07 eV, which is our DFT code's difference from it on single points at a charge of −2, each with its own elements. That is because VASP's PAW files here are lighter."}, "values": {"host_band_gap_in_HSE06_eV": 1.62, "stable_charges": [0, -1, -2], "transition_levels": [{"charges": "0/-1", "above_valence_band_eV": 0.19, "below_conduction_band_eV": 1.43}, {"charges": "-1/-2", "above_valence_band_eV": 0.46, "below_conduction_band_eV": 1.16}], "formation_energy_with_fermi_level_at_valence_band_top_eV": {"+4": 3.82, "+3": 4.02, "+1": 3.86, "0": 3.6, "-1": 3.8, "-2": 4.26}, "formation_energy_with_fermi_level_in_mid_gap_eV": 2.64, "growth_for_these_energies": {"favours_the_defect": "most", "chemical_potentials_from_elements_at_0_K_eV": {"C": 0.0, "S": -0.6}, "in_equilibrium_with": ["the phases into which the crystal would decompose, in its place", "elemental C", "elemental Ge", "solid GeS₂ from the Materials Project"]}, "unpaired_electrons": {"0": 0, "-1": 1, "-2": 0}}, "bader_charges": {"method": "Bader's partition of r²SCAN+rVV10's density in our DFT code, on VASP's structures and spins, in units of e. They are usually much smaller than formal charges.", "by_the_cell's_charge": {"0": {"guest": -1.29, "atom_that_it_replaces": -0.86, "nearest_neighbours": [{"element": "Ge", "count": 3, "mean_charge": 0.93, "in_the_perfect_crystal": 0.82}]}, "−1": {"guest": -1.46, "atom_that_it_replaces": -0.86, "nearest_neighbours": [{"element": "Ge", "count": 4, "mean_charge": 0.81, "in_the_perfect_crystal": 0.82}]}, "−2": {"guest": -1.52, "atom_that_it_replaces": -0.86, "nearest_neighbours": [{"element": "Ge", "count": 4, "mean_charge": 0.78, "in_the_perfect_crystal": 0.82}]}}}, "second_code": {"method": "Our DFT code repeated the stable states in r²SCAN+rVV10 as single points on VASP's structures and spins, with its own PAW files and its own energies of the elements. It then searched each for a lower electronic state, with the spin free and the atoms held. The structures, the band edges, any change in a larger supercell and any hydrogen-like estimate are taken from the first calculation, so those aren't checked.", "levels_above_valence_band": {"(0/−1)": {"VASP_eV": 0.19, "dft_eV": 0.24, "difference_as_percent_of_the_gap": 3.2}, "(−1/−2)": {"VASP_eV": 0.46, "dft_eV": 0.47, "difference_as_percent_of_the_gap": 0.7}}, "formation_energy_from_the_elements_in_mid_gap": {"VASP_eV": 3.17, "dft_eV": 3.24, "difference_as_percent": 2.2}, "search_by_charge": {"0": "It found no state more than 0.05 eV lower.", "−1": "It found no state more than 0.05 eV lower.", "−2": "It found no state more than 0.05 eV lower."}}}, "HSE06": {"method": {"name": "HSE06 supercell at one k-point, with the atoms relaxed from where r²SCAN+rVV10 left them after a search in PBEsol, and corrected for its size, with r²SCAN+rVV10's changes of energy in a larger supercell of 144 atoms at four k-points", "program": "Our DFT code, after the semilocal runs in VASP 6.6.1, with our own scripts for the search, the relaxations and the size correction", "known_error": "As it's run here, against 18 measured levels of s and p elements on a site (13 in Si or Ge), this method was 0.08 eV off on average, or 9% of the gap (36% at worst), and mostly too high, where guessing mid-gap is 32% off. That passed our mark. The tests of the method as it's run here weren't blind: the calculation, and our rules for which values count, were refined after results on those cases had been seen, though nothing was fitted to them."}, "values": {"host_band_gap_eV": 1.64, "stable_charges": [4, 0, -1, -2], "further_charges_may_be_stable": true, "transition_levels": [{"charges": "+4/0", "above_valence_band_eV": 0.05, "below_conduction_band_eV": 1.59}, {"charges": "0/-1", "above_valence_band_eV": 0.32, "below_conduction_band_eV": 1.32}, {"charges": "-1/-2", "above_valence_band_eV": 0.44, "below_conduction_band_eV": 1.19}], "capture_of_a_carrier": {"check_of_the_relaxation_energy": {"method": "r²SCAN+rVV10 in VASP, on its own structures, corrected for each cell's size", "in_the_first_supercell_at_one_k_point_eV": 0.23, "in_144_atoms_with_four_k_points_eV": 0.18}, "charge_before": -1, "captures": "electron", "zero_phonon_line_eV": 1.19, "relaxation_energy_eV": 0.28, "mean_phonon_energy_meV": 32, "huang_rhys_factor": 8.6, "classical_barrier_to_nonradiative_capture_eV": 0.77, "emission_peak_if_radiative_eV": 0.92, "emission_width_at_300_K_eV": 0.3}}}, "DD-RSH-CAM": {"method": {"name": "DD-RSH-CAM supercell at one k-point, with the atoms relaxed from where r²SCAN+rVV10 left them after a search in PBEsol, and corrected for its size, with r²SCAN+rVV10's changes of energy in a larger supercell of 144 atoms at four k-points", "program": "Our DFT code, after the semilocal runs in VASP 6.6.1, with our own scripts for the search, the relaxations and the size correction", "known_error": "As it's run here, against 16 measured levels of s and p elements on a site (13 in Si or Ge), this method was 0.10 eV off on average, or 10% of the gap (42% at worst), and mostly too high, where guessing mid-gap is 31% off. That passed our mark. It gave no value for 2 more. The tests of the method as it's run here weren't blind: the calculation, and our rules for which values count, were refined after results on those cases had been seen, though nothing was fitted to them."}, "values": {"host_band_gap_eV": 1.57, "stable_charges": [4, 0, -1, -2], "further_charges_may_be_stable": true, "transition_levels": [{"charges": "+4/0", "above_valence_band_eV": 0.07, "below_conduction_band_eV": 1.5}, {"charges": "0/-1", "above_valence_band_eV": 0.26, "below_conduction_band_eV": 1.31}, {"charges": "-1/-2", "above_valence_band_eV": 0.48, "below_conduction_band_eV": 1.09}], "capture_of_a_carrier": {"check_of_the_relaxation_energy": {"method": "r²SCAN+rVV10 in VASP, on its own structures, corrected for each cell's size", "in_the_first_supercell_at_one_k_point_eV": 0.23, "in_144_atoms_with_four_k_points_eV": 0.18}, "charge_before": -1, "captures": "electron", "zero_phonon_line_eV": 1.09, "relaxation_energy_eV": 0.25, "mean_phonon_energy_meV": 31, "huang_rhys_factor": 8.2, "classical_barrier_to_nonradiative_capture_eV": 0.69, "emission_peak_if_radiative_eV": 0.83, "emission_width_at_300_K_eV": 0.29}}}}, "formation_energy_from_the_elements_in_mid_gap": {"about": "The guest comes from its element at 0 K, and any atom that it replaces returns to its own, so no compound limits their chemical potentials. The Fermi level is in the middle of HSE06's gap, and each method has its own lowest charge there. The elements have r²SCAN's structures and magnetic orders in each method, but for weak moments and moves worth under 0.05 eV, and any change that r²SCAN found in a larger supercell is added in each. Unless it's noted otherwise, the r²SCAN and rev-vdW-DF2 values are VASP's, shifted by our DFT code's difference from it on single points in r²SCAN. The HSE06 value comes from the same code and supercells as its levels, with no dispersion forces. The rev-vdW-DF2 value comes from single points in VASP on r²SCAN's structures and spins, at each charge within 0.5 eV of the lowest in r²SCAN. HSE06's and rev-vdW-DF2's formation energies haven't been checked against measurements.", "r²SCAN+rVV10": {"program": "VASP, shifted towards our DFT code", "charge": -2, "energy_eV": 3.24}, "HSE06": {"program": "our DFT code", "charge": -2, "energy_eV": 3.31, "by_charge_with_fermi_level_at_valence_band_top_eV": {"+4": 3.99, "0": 4.18, "−1": 4.5, "−2": 4.94}}, "rev-vdW-DF2": {"program": "VASP, shifted towards our DFT code", "charge": -2, "energy_eV": 3.31}, "agreement": {"on_the_sign": "they agree", "spread_eV": 0.07, "spread_as_percent_of_the_mean_size": 2}}, "explaining_quantities": {"about": "These are for the first supercell, and the charges that came out stable, except those whose energy is only an estimate. Each functional relaxes from the last one's structure, and stops once it's predicted to gain under 8 meV more (16 in r²SCAN, after its first step), so distances may be a few hundredths of an Å off its own minimum, or still the last one's. One k-point can split bonds that should be equal, by as much as 6% for a soft centre in a narrow gap, and so a splitting of that size doesn't show a real distortion. A guest's move off its site may be false too. Orbitals are Kohn–Sham ones at the supercell's one k-point, which misses the band edges, and count from that functional's own valence-band top with no correction for the cell's charge, so they aren't transition levels. The nearest atoms needn't all be bonded.", "host_band_edges_on_r²SCAN+rVV10's_structure_with_the_mean_potentials_aligned": {"r²SCAN+rVV10": {"valence_band_top_eV": 0.0, "conduction_band_bottom_eV": 1.24}, "HSE06": {"valence_band_top_eV": -0.19, "conduction_band_bottom_eV": 1.43}}, "host_static_permittivity_in_r²SCAN_principal_values": [16.8, 17.2, 20.9], "r²SCAN+rVV10": {"moments_and_shares": "within VASP's atomic spheres", "nearest_atoms_of_the_replaced_atom_Å": {"Ge": [2.42, 2.42, 2.45]}, "by_charge": {"0": {"nearest_atoms_Å": {"Ge": [1.84, 2.0, 2.01]}, "guest_off_its_site_Å": 0.54, "largest_move_of_a_host_atom_Å": 0.69, "the_cell's_moment_μB": 0, "highest_filled_orbital": {"eV": -0.25, "percent_on_the_guest": 2}, "lowest_empty_orbital": {"eV": 0.9, "percent_on_the_guest": 18}}, "-1": {"nearest_atoms_Å": {"Ge": [2.02, 2.06, 2.07, 2.07]}, "guest_off_its_site_Å": 0.29, "largest_move_of_a_host_atom_Å": 1.63, "the_cell's_moment_μB": 1, "moment_on_the_guest_μB": 0.06, "highest_filled_orbital": {"eV": 0.0, "percent_on_the_guest": 6}, "lowest_empty_orbital": {"eV": 0.23, "percent_on_the_guest": 6}}, "-2": {"nearest_atoms_Å": {"Ge": [2.04, 2.04, 2.06, 2.07]}, "guest_off_its_site_Å": 0.28, "largest_move_of_a_host_atom_Å": 1.61, "the_cell's_moment_μB": 0, "highest_filled_orbital": {"eV": 0.02, "percent_on_the_guest": 7}, "lowest_empty_orbital": {"eV": 1.33, "percent_on_the_guest": 0}}}}, "HSE06": {"moments_and_shares": "Hirshfeld's and Voronoi's, in our DFT code", "nearest_atoms_of_the_replaced_atom_Å": {"Ge": [2.42, 2.42, 2.44]}, "by_charge": {"+4": {"nearest_atoms_Å": {"S": [1.76], "Ge": [1.98, 2.09, 2.17]}, "guest_off_its_site_Å": 3.2, "largest_move_of_a_host_atom_Å": 1.95, "the_cell's_moment_μB": 0, "highest_filled_orbital": {"eV": -0.19, "percent_on_the_guest": 1}, "lowest_empty_orbital": {"eV": 1.44, "percent_on_the_guest": 10}}, "0": {"nearest_atoms_Å": {"Ge": [1.82, 2.0, 2.01]}, "guest_off_its_site_Å": 0.52, "largest_move_of_a_host_atom_Å": 0.76, "the_cell's_moment_μB": 0, "highest_filled_orbital": {"eV": -0.24, "percent_on_the_guest": 2}, "lowest_empty_orbital": {"eV": 1.5, "percent_on_the_guest": 16}}, "-1": {"nearest_atoms_Å": {"Ge": [1.98, 2.05, 2.06, 2.07]}, "guest_off_its_site_Å": 0.29, "largest_move_of_a_host_atom_Å": 1.65, "the_cell's_moment_μB": 1, "moment_on_the_guest_μB": 0.07, "highest_filled_orbital": {"eV": 0.04, "percent_on_the_guest": 6}, "lowest_empty_orbital": {"eV": 0.58, "percent_on_the_guest": 7}}, "-2": {"nearest_atoms_Å": {"Ge": [2.02, 2.03, 2.05, 2.06]}, "guest_off_its_site_Å": 0.28, "largest_move_of_a_host_atom_Å": 1.61, "the_cell's_moment_μB": 0, "highest_filled_orbital": {"eV": 0.02, "percent_on_the_guest": 7}, "lowest_empty_orbital": {"eV": 1.74, "percent_on_the_guest": 0}}}}, "DD-RSH-CAM": {"moments_and_shares": "Hirshfeld's and Voronoi's, in our DFT code", "nearest_atoms_of_the_replaced_atom_Å": {"Ge": [2.42, 2.42, 2.44]}, "by_charge": {"+4": {"nearest_atoms_Å": {"S": [1.76], "Ge": [1.98, 2.09, 2.18]}, "guest_off_its_site_Å": 3.2, "largest_move_of_a_host_atom_Å": 1.95, "the_cell's_moment_μB": 0, "highest_filled_orbital": {"eV": -0.18, "percent_on_the_guest": 1}, "lowest_empty_orbital": {"eV": 1.44, "percent_on_the_guest": 9}}, "0": {"nearest_atoms_Å": {"Ge": [1.83, 2.0, 2.01]}, "guest_off_its_site_Å": 0.52, "largest_move_of_a_host_atom_Å": 0.72, "the_cell's_moment_μB": 0, "highest_filled_orbital": {"eV": -0.23, "percent_on_the_guest": 2}, "lowest_empty_orbital": {"eV": 1.41, "percent_on_the_guest": 17}}, "-1": {"nearest_atoms_Å": {"Ge": [1.99, 2.06, 2.06, 2.07]}, "guest_off_its_site_Å": 0.3, "largest_move_of_a_host_atom_Å": 1.65, "the_cell's_moment_μB": 1, "moment_on_the_guest_μB": 0.07, "highest_filled_orbital": {"eV": 0.04, "percent_on_the_guest": 6}, "lowest_empty_orbital": {"eV": 0.63, "percent_on_the_guest": 6}}, "-2": {"nearest_atoms_Å": {"Ge": [2.02, 2.03, 2.05, 2.06]}, "guest_off_its_site_Å": 0.28, "largest_move_of_a_host_atom_Å": 1.61, "the_cell's_moment_μB": 0, "highest_filled_orbital": {"eV": 0.03, "percent_on_the_guest": 7}, "lowest_empty_orbital": {"eV": 1.69, "percent_on_the_guest": 0}}}}}, "structure": {"host": {"relaxed_in": "r²SCAN+rVV10", "relaxed_by": "our DFT code", "cell": {"a": 5.773, "b": 5.773, "c": 11.269, "alpha": 101.96, "beta": 101.63, "gamma": 101.46}, "sites": [["Ge", "2i", 0.1141, 0.2519, 0.1172], ["Ge", "2i", 0.2436, 0.6238, 0.6297], ["Ge", "2i", 0.2426, 0.8629, 0.371], ["Ge", "2i", 0.3783, 0.2491, 0.8775], ["Se", "2i", 0.299, 0.2985, 0.3499], ["S", "2i", 0.1939, 0.2135, 0.657], ["S", "2i", 0.2077, 0.6946, 0.1495], ["S", "2i", 0.2966, 0.8087, 0.8512]], "starting_structure": "an ordered model of a disordered alloy, made by putting other elements into a structure from the Materials Project or the Crystallography Open Database and relaxing it with the learned potential PET-OMat"}, "defect_in_r²SCAN+rVV10": {"supercell_vectors_Å": [[2.353, -11.303, 0.0], [-11.546, -0.059, -0.001], [-3.515, 2.827, -10.665]], "the_16_nearest_atoms_from_the_guest_by_charge_Å": {"0": [["Ge", 0.97, -0.79, 1.35], ["Ge", -1.83, -0.56, -0.59], ["Ge", 0.13, 1.93, -0.53], ["S", -2.61, -0.26, 1.71], ["S", -0.27, 2.62, 1.77], ["S", 3.18, -0.29, 1.67], ["S", 0.99, -3.05, 1.68], ["Se", 2.67, 2.47, -0.4], ["Se", -1.86, -3.14, -0.4], ["Ge", 3.76, -0.65, -0.74], ["Ge", 1.42, -3.57, -0.75], ["Ge", -2.64, 2.15, 2.09], ["Se", -3.12, 2.5, -0.39], ["Se", 1.55, 1.06, -3.57], ["Ge", -1.74, 1.46, -3.33], ["Ge", 1.69, -1.46, -3.42]], "-1": [["Ge", 0.99, -0.84, -1.54], ["Ge", -1.99, -0.45, -0.27], ["Ge", 0.52, -0.41, 1.96], ["Ge", 0.02, 2.05, -0.27], ["S", -2.64, -0.19, 2.13], ["S", -0.34, 2.68, 2.12], ["S", -0.84, -1.67, -3.06], ["S", 0.82, -2.87, 2.0], ["Se", 1.43, 1.24, -3.06], ["S", 3.01, -0.18, 1.99], ["Se", 2.55, 2.6, -0.02], ["Se", -2.01, -3.03, -0.02], ["Ge", 1.36, -3.41, -0.26], ["Ge", 3.64, -0.6, -0.26], ["Ge", -1.85, 1.59, -2.95], ["Se", -3.19, 2.59, 0.0]], "-2": [["Ge", 0.49, -0.39, 1.94], ["Ge", 1.02, -0.86, -1.55], ["Ge", -1.99, -0.42, -0.28], ["Ge", -0.01, 2.05, -0.28], ["S", -2.63, -0.18, 2.14], ["S", -0.33, 2.68, 2.14], ["S", 0.81, -2.87, 2.04], ["S", 3.0, -0.17, 2.03], ["S", -0.93, -1.67, -3.09], ["Se", 1.41, 1.28, -3.12], ["Se", 2.57, 2.6, -0.06], ["Se", -2.02, -3.05, -0.03], ["Ge", 1.27, -3.42, -0.23], ["Ge", 3.63, -0.53, -0.24], ["Ge", -1.85, 1.59, -2.98], ["Se", -3.19, 2.58, -0.01]]}}}, "notes": {"on all the methods": ["Charges from +4 to −2 were calculated, in a supercell of 64 atoms whose images lie 11.5 Å apart. There, at one mean-value k-point, away from Γ, VASP relaxed 252 defect structures with PBEsol, and then, with r²SCAN+rVV10, the best at each charge that the defect held. A relaxation stops, often at its first step in the second functional, once it is predicted to gain under 4 meV more in the first or 8 meV in the second (16 after its first step), and that gain is counted. One that runs out of steps may have up to 50 meV left. The size correction (after Kumagai and Oba) uses a static permittivity of 17 to 21 by axis. Of the structures in PBEsol, 84 began from random distortions on the reported site, at charges of +4, +3, +2, +1, 0, −1 and −2, and 17 of these came to no usable end. Where PBEsol left other forms near the best there, the lowest few were relaxed in r²SCAN+rVV10 too. Last, ten in PBEsol began from the best structure of a nearby charge. That stage, with its finds carried to nearby charges, lowered the first supercell's own state by 0.25 eV at 0. Each of three sites of S had its own search through the charges. The numbers here are for the site S1, on which the defect costs least in PBEsol at a charge of −2.", "The levels on the other sites are only for information, and are from r²SCAN+rVV10's energies in the first supercell, counted from HSE06's valence-band top. On S2 it costs 0.02 eV less in mid-gap, and has (0/−2) at 0.34 eV. On S3 it costs 0.03 eV less in mid-gap, and has (0/−1) at 0.25 eV; (−1/−2) at 0.33 eV.", "Only the nearest neighbours are listed, so longer bonds may be left out.", "An element's sites are numbered in the order in which the structure lists them.", "Every value leaves out spin–orbit coupling, which in r²SCAN+rVV10 hardly changes the host's gap.", "The host was relaxed with its symmetry kept. On a coarser k-mesh that both codes took, VASP's gap with the supercell's PAW files differs from our DFT code's in HSE06 by +0.005 eV (+0.3%), and in DD-RSH-CAM by +0.045 eV (+2.9%). The conduction-band bottom is set by our DFT code's gap, so depths below it from VASP's cells would change by as much against VASP's own.", "DD-RSH-CAM's share of exact exchange comes from the electronic permittivity in r²SCAN, and wasn't made self-consistent. Fitted to the screening in the random-phase approximation on r²SCAN's bands, its inverse range is 1.26 Å⁻¹.", "The search can still miss a lower structure. In 91 settled defects of a random sample, twelve further random starting structures at each charge that they held lowered the least energy at some Fermi level by over 0.1 eV in 11, in r²SCAN's first supercell. The median of those falls was 0.4 eV (17% of the gap), and the largest 1.9 eV. Counting unstable charges too, 27 of 424 states fell by over 0.1 eV. This record's values include no such further random structures.", "At a charge of 0, the stage with random starts replaced the search's earlier state, for a gain of under 0.5 eV. That earlier state didn't go on to any larger supercell or hybrid, where it could be the lower. ", "To scale any error here, 0.1 eV is 6.2% of this crystal's gap in HSE06. The tests and other runs of ours that the methods' notes cite mostly used earlier builds of the programs."], "on r²SCAN+rVV10": ["Aligned by the mean electrostatic potential, HSE06's valence-band top lies 0.19 eV below r²SCAN+rVV10's, and its conduction-band bottom 0.19 eV above r²SCAN+rVV10's, whose gap is 1.24 eV with the supercell's settings. Unless it is said below, a deep level stays put while those edges move, so its depth changes by that edge's shift.", "With r²SCAN+rVV10, VASP also relaxed the states that are stable or nearly so in a larger supercell, of 144 atoms whose images lie 15.3 Å apart, and corrected them likewise. That changed their energies by +0.29 eV at +4, +0.10 eV at +3, +0.05 eV at +2, +0.11 eV at +1, +0.02 eV at 0, +0.04 eV at −1 and 0.00 eV at −2. In that cell they and the perfect crystal were last relaxed with four k-points in place of one, which by itself changed their energies by up to 0.06 eV. The results include those changes, while the structures and the relaxation that follows a capture are the first cell's. Any other charge takes the change of the nearest one that was repeated. Counting from the valence-band top, the first cell alone gave (+4/0) at 0.01 eV; (0/−1) at 0.17 eV; (−1/−2) at 0.50 eV.", "No positive state was found to be stable in the gap (though the crossing (+2/0) lies only 0.08 eV inside the valence band).", "At a charge of −2, it has 4 Ge at 2.04 to 2.07 Å, where S had 3 Ge at 2.41 to 2.45 Å, and lies 0.3 Å off the site, and one Ge atom has moved 1.6 Å towards the defect's site. At a charge of −1, with one unpaired electron and 50% of the atoms' spin on three Ge, one C, one Se and one S, it has 4 Ge at 2.02 to 2.07 Å, where S had 3 Ge at 2.41 to 2.45 Å, and lies 0.3 Å off the site, and one Ge atom has moved 1.6 Å towards the defect's site. At a charge of 0, it has 3 Ge at 1.84 to 2.01 Å, where S had 3 Ge at 2.41 to 2.45 Å, and lies 0.5 Å off the site.", "At a charge of +2 it or the atoms near it can rearrange, but the best such structure that was found misses being stable by 0.16 eV where it comes nearest: it has 1 S at 1.80 Å and 3 Ge at 2.03 to 2.13 Å, where S had 3 Ge at 2.41 to 2.45 Å, and lies 1.3 Å off the site.", "These energies put the crystal 27 meV per atom above its competing phases of other formulas, which is within the functional's error, so it is taken as level with them, which narrows the chemical potentials' range or fixes them.", "The atoms then move, by 2.4 amu^½ Å in mass-weighted distance, and give 0.23 eV to phonons, so the emission peaks at 0.92 eV. Of that relaxation, 0.10 eV is the correction for the cell's size, mostly for the ions' polarisation beyond it. The motion and its forces are only those within the cell. By the forces that set off that motion, the phonons' mean energy is 27 meV, and so the Huang–Rhys factor is 8.6. That makes the band 0.19 eV wide at half its height in the cold, and 0.27 eV at 300 K. The two states' parabolas cross 0.92 eV up, which is the classical barrier to capture without light. Any error in HSE06's gap passes into these energies. Stiff modes rule the phonons' mean energy, so the Huang–Rhys factor is a lower bound. In our tests of an earlier version of this method in GaN, emission peaks were 0.15 to 0.9 eV too low, or 4 to 26% of its gap.", "These numbers aren't settled, and are only for information. With the Fermi level at the valence-band top, the formation energy came out at 3.76 eV at a charge of +2.", "The chemical potentials rest on energies at 0 K in r²SCAN+rVV10, by our DFT code, of the elements, the host and any competing phases, each relaxed within its symmetry and searched for lower magnetic states in small cells. Those phases were picked from lists of known and predicted crystals by earlier calculations and learned potentials' estimates, so one may have been missed. Unmeasured cells that seem to be only the host with a little of the guest weren't counted."], "on HSE06": ["Our DFT code then relaxed the perfect cell and eight of the defect's structures in HSE06, on the same lattice but without dispersion forces. The perfect cell's atoms moved by up to 0.02 Å, which gained 0.02 eV, and the defect's structures were given the same moves beforehand. The valence-band top and the gap of 1.64 eV are HSE06's by our DFT code for the crystal's own cell, whose atoms were relaxed likewise, but on a k-mesh and with its symmetry kept. That widened the gap by 0.02 eV.", "At each structure's end our DFT code searched for a lower electronic state, with the net spin free. The atoms were held in that search, so it can miss a state that is lower only once they have moved. For the states that count it found none more than 0.03 eV lower.", "With r²SCAN+rVV10, VASP also relaxed the states that are stable or nearly so in a larger supercell, of 144 atoms whose images lie 15.3 Å apart, and corrected them likewise. That changed their energies by +0.29 eV at +4, +0.10 eV at +3, +0.05 eV at +2, +0.11 eV at +1, +0.02 eV at 0, +0.04 eV at −1 and 0.00 eV at −2. In that cell they and the perfect crystal were last relaxed with four k-points in place of one, which by itself changed their energies by up to 0.06 eV. HSE06 wasn't run in that cell, and its energies at those charges are given the same changes. Any other charge takes the change of the nearest one that was repeated.", "As the Fermi level rises through the gap, the defect's charge goes from +4 to 0, then −1, then −2. (+4/0) lies 0.05 eV above the valence-band top and 1.59 eV below the conduction-band bottom. It takes more than one electron at once (negative U), and there the charge +3 lies 0.28 eV higher, +2 lies 0.15 eV higher and +1 lies 0.20 eV higher. (0/−1) lies 0.32 eV above the valence-band top and 1.32 eV below the conduction-band bottom. (−1/−2) lies 0.44 eV above the valence-band top and 1.19 eV below the conduction-band bottom.", "Counting from the valence-band top, the study from r²SCAN+rVV10's energies, in HSE06's gap of 1.62 eV on r²SCAN's structure, has (0/−1) at 0.19 eV; (−1/−2) at 0.46 eV.", "At a charge of −2, it has 4 Ge at 2.02 to 2.06 Å, where S had 3 Ge at 2.41 to 2.44 Å, and lies 0.3 Å off the site, and one Ge atom has moved 1.6 Å towards the defect's site. At a charge of −1, with one unpaired electron and 45% of the atoms' spin on three Ge, one Se and one C, it has 4 Ge at 1.98 to 2.07 Å, where S had 3 Ge at 2.41 to 2.44 Å, and lies 0.3 Å off the site, and one Ge atom has moved 1.6 Å towards the defect's site. At a charge of 0, it has 3 Ge at 1.82 to 2.01 Å, where S had 3 Ge at 2.41 to 2.44 Å, and lies 0.5 Å off the site, and one Ge atom has moved 0.8 Å towards the defect's site. At a charge of +4, it has 1 S at 1.76 Å and 2 Ge at 1.98 to 2.09 Å, where S had 3 Ge at 2.41 to 2.44 Å (of which 1 Ge is now 4.43 Å away), and lies 3.2 Å off the site, and 2 Ge atoms have moved 1.6 to 1.9 Å off their sites.", "At a charge of +2 it can rearrange, but the best such structure that was found misses being stable by 0.15 eV where it comes nearest: it has 1 S at 1.80 Å and 3 Ge at 1.98 to 2.13 Å, where S had 3 Ge at 2.41 to 2.44 Å, and lies 1.3 Å off the site.", "The defect's own relaxation in HSE06 gained 0.05 eV at +4, 0.03 eV at +3, 0.05 eV at +2, 0.04 eV at +1, 0.03 eV at 0, 0.03 eV at −1 and 0.03 eV at −2.", "At a charge of −1 the defect can capture an electron from the conduction-band bottom, which frees 1.19 eV. The atoms then move, by 2.9 amu^½ Å in mass-weighted distance, and give 0.28 eV to phonons, so the emission peaks at 0.92 eV. Of that relaxation, 0.10 eV is the correction for the cell's size, mostly for the ions' polarisation beyond it. The motion and its forces are only those within the cell. By the forces that set off that motion, the phonons' mean energy is 32 meV, and so the Huang–Rhys factor is 8.6. That makes the band 0.22 eV wide at half its height in the cold, and 0.30 eV at 300 K. The two states' parabolas cross 0.77 eV up, which is the classical barrier to capture without light. Any error in HSE06's gap passes into these energies. Stiff modes rule the phonons' mean energy, so the Huang–Rhys factor is a lower bound. This hybrid's light, as it's calculated here, wasn't checked against measurement.", "That near the valence-band top, and at so high a charge, (+4/0) may not lie in the gap at all, given the error of the correction for the cell's size.", "The charge −1 is stable by only 0.06 eV, which is within this method's error, so it may not be stable at all.", "No charge more positive than +4 was calculated, though it may reach one, so a level may be missing, and the formation energy too high.", "At a charge of +4 it has moved so far that it is really an interstitial beside a vacancy."], "on DD-RSH-CAM": ["Our DFT code then relaxed the perfect cell and eight of the defect's structures in DD-RSH-CAM, on the same lattice but without dispersion forces. The perfect cell's atoms moved by up to 0.01 Å, which gained 0.01 eV, and the defect's structures were given the same moves beforehand. The valence-band top and the gap of 1.57 eV are DD-RSH-CAM's by our DFT code for the crystal's own cell, whose atoms were relaxed likewise, but on a k-mesh and with its symmetry kept. That widened the gap by 0.01 eV. DD-RSH-CAM's share of exact exchange falls from 100% at short range to 9% at long range, which is the inverse of the crystal's electronic permittivity, and is half way between at 0.4 Å.", "At each structure's end our DFT code searched for a lower electronic state, with the net spin free. The atoms were held in that search, so it can miss a state that is lower only once they have moved. For the states that count it found none more than 0.03 eV lower.", "With r²SCAN+rVV10, VASP also relaxed the states that are stable or nearly so in a larger supercell, of 144 atoms whose images lie 15.3 Å apart, and corrected them likewise. That changed their energies by +0.29 eV at +4, +0.10 eV at +3, +0.05 eV at +2, +0.11 eV at +1, +0.02 eV at 0, +0.04 eV at −1 and 0.00 eV at −2. In that cell they and the perfect crystal were last relaxed with four k-points in place of one, which by itself changed their energies by up to 0.06 eV. DD-RSH-CAM wasn't run in that cell, and its energies at those charges are given the same changes. Any other charge takes the change of the nearest one that was repeated.", "As the Fermi level rises through the gap, the defect's charge goes from +4 to 0, then −1, then −2. (+4/0) lies 0.07 eV above the valence-band top and 1.50 eV below the conduction-band bottom. It takes more than one electron at once (negative U), and there the charge +3 lies 0.25 eV higher, +2 lies 0.10 eV higher and +1 lies 0.17 eV higher. (0/−1) lies 0.26 eV above the valence-band top and 1.31 eV below the conduction-band bottom. (−1/−2) lies 0.48 eV above the valence-band top and 1.09 eV below the conduction-band bottom.", "Counting from the valence-band top, the study from r²SCAN+rVV10's energies, in HSE06's gap of 1.6 eV, has (0/−1) at 0.19 eV; (−1/−2) at 0.46 eV.", "At a charge of −2, it has 4 Ge at 2.02 to 2.06 Å, where S had 3 Ge at 2.41 to 2.44 Å, and lies 0.3 Å off the site, and one Ge atom has moved 1.6 Å towards the defect's site. At a charge of −1, with one unpaired electron and 44% of the atoms' spin on three Ge, one Se and one C, it has 4 Ge at 1.99 to 2.07 Å, where S had 3 Ge at 2.41 to 2.44 Å, and lies 0.3 Å off the site, and one Ge atom has moved 1.6 Å towards the defect's site. At a charge of 0, it has 3 Ge at 1.83 to 2.01 Å, where S had 3 Ge at 2.41 to 2.44 Å, and lies 0.5 Å off the site, and one Ge atom has moved 0.7 Å towards the defect's site. At a charge of +4, it has 1 S at 1.76 Å and 2 Ge at 1.98 to 2.09 Å, where S had 3 Ge at 2.41 to 2.44 Å (of which 1 Ge is now 4.44 Å away), and lies 3.2 Å off the site, and 2 Ge atoms have moved 1.6 to 2.0 Å off their sites.", "At a charge of +2 it can rearrange, but the best such structure that was found misses being stable by 0.10 eV where it comes nearest: it has 1 S at 1.79 Å and 3 Ge at 2.01 to 2.13 Å, where S had 3 Ge at 2.41 to 2.44 Å, and lies 1.3 Å off the site.", "The defect's own relaxation in DD-RSH-CAM gained 0.04 eV at +4, 0.03 eV at +3, 0.04 eV at +2, 0.02 eV at +1, 0.01 eV at 0, 0.03 eV at −1 and 0.03 eV at −2.", "At a charge of −1 the defect can capture an electron from the conduction-band bottom, which frees 1.09 eV. The atoms then move, by 2.8 amu^½ Å in mass-weighted distance, and give 0.25 eV to phonons, so the emission peaks at 0.83 eV. Of that relaxation, 0.10 eV is the correction for the cell's size, mostly for the ions' polarisation beyond it. The motion and its forces are only those within the cell. By the forces that set off that motion, the phonons' mean energy is 31 meV, and so the Huang–Rhys factor is 8.2. That makes the band 0.21 eV wide at half its height in the cold, and 0.29 eV at 300 K. The two states' parabolas cross 0.69 eV up, which is the classical barrier to capture without light. Any error in DD-RSH-CAM's gap passes into these energies. Stiff modes rule the phonons' mean energy, so the Huang–Rhys factor is a lower bound. This hybrid's light, as it's calculated here, wasn't checked against measurement.", "That near the valence-band top, and at so high a charge, (+4/0) may not lie in the gap at all, given the error of the correction for the cell's size.", "The charge −1 is stable by only 0.11 eV, which is within this method's error, so it may not be stable at all.", "No charge more positive than +4 was calculated, though it may reach one, so a level may be missing, and the formation energy too high.", "At a charge of +4 it has moved so far that it is really an interstitial beside a vacancy."]}, "run_times": ["HSE06 single point, with a search for lower states, in our DFT code, 2 runs (64 atoms): 266 to 303 s each on 8 vCPUs (AMD EPYC, Intel Xeon).", "HSE06 relaxation, with a search for lower states, in our DFT code, 9 runs (64 atoms): 356 to 1,334 s each on 8 vCPUs (AMD EPYC, Intel Xeon).", "HSE06 band edges of the host in our DFT code, 2 runs (16 atoms): 74 to 84 s each on 16 vCPUs (Intel Xeon).", "HSE06 relaxation of the host's own cell in our DFT code (16 atoms): 64 s on 8 vCPUs (Intel Xeon).", "DD-RSH-CAM single point, with a search for lower states, in our DFT code, 2 runs (64 atoms): 181 to 685 s each on 8 vCPUs (AMD EPYC, Intel Xeon).", "DD-RSH-CAM relaxation, with a search for lower states, in our DFT code, 9 runs (64 atoms): 283 to 4,002 s each on 8 vCPUs (AMD EPYC, Intel Xeon).", "DD-RSH-CAM band edges of the host in our DFT code, 2 runs (16 atoms): 119 to 123 s each on 16 vCPUs (Intel Xeon).", "DD-RSH-CAM relaxation of the host's own cell in our DFT code (16 atoms): 215 s on 8 vCPUs (Intel Xeon).", "HSE06 single point of a reference in our DFT code, 2 runs (4 to 32 atoms): 16 to 67 s each on 8 vCPUs (AMD EPYC).", "r²SCAN+rVV10 single point, with a search for lower states, in our DFT code, 4 runs (64 atoms): 84 to 292 s each on 8 vCPUs (AMD EPYC, Intel Xeon).", "r²SCAN+rVV10 single point of a reference in our DFT code, 2 runs (4 to 32 atoms): 9 to 10 s each on 8 vCPUs (Intel Xeon)."]}